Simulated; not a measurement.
{"formula": "CuMoO4", "space_group": "P-1", "property": "surface energy and band edges", "of": {"face": "(0 1 -1)", "termination": "3 O, with 3 Mo at 1.69 Å beneath it as cut"}, "method": {"name": "r²SCAN on a slab, with HSE06 for the band edges that are marked so", "program": "dft", "known_error": "Magnets with a gap are untested, and on ten faces of other crystals ionisation energies were on average 0.8 eV too low in r²SCAN and 0.4 eV off in HSE06, and up to 1.7 and 1.1 too low."}, "notes": ["The slab was started in the crystal's magnetic order, and no other was tried at the face.", "The moments are sizes, for each element's outermost atoms, however deep those lie. Each is within a sphere whose radius is about 0.4 of its atom's shortest bond, so a change in that bond at the face changes the value by that alone.", "The cut breaks 9.0 Cu–O (2.25 to 2.29 Å) bonds per nm², for the two new faces together.", "The slab's atoms weren't shaken in DFT, so any distortion that orders the orbitals at the face may have been missed. In our tests with a U on six faces whose ions have a choice of orbitals, shaking lowered two surface energies, by 12 and 23%.", "The slab is bare and stoichiometric. A learned potential (PET-OMat) chose its cut and starting positions, from which r²SCAN relaxed it, with its middle held. A reconstruction may have been missed.", "The remaining notes are on the crystal's structure and ground state.", "A real form can lie above another if it is made at high pressure or temperature. DFT can also misrank two forms, as r²SCAN puts rutile above anatase, and hcp Co above bcc.", "r²SCAN can choose the wrong magnetic order, or give one to a crystal that really has none."], "caution": "The crystal's structure or ground state is in some doubt; see the notes after the results.", "structure": {"cell": {"a": 6.279, "b": 8.024, "c": 9.734, "alpha": 103.87, "beta": 103.17, "gamma": 94.8}, "sites": [["Cu", "2i", 0.0722, 0.4723, 0.1669], ["Cu", "2i", 0.2171, 0.2353, 0.9349], ["Cu", "2i", 0.4049, 0.8044, 0.4949], ["Mo", "2i", 0.0833, 0.1211, 0.3893], ["Mo", "2i", 0.2859, 0.8773, 0.1493], ["Mo", "2i", 0.4334, 0.4603, 0.7249], ["O", "2i", 0.0044, 0.074, 0.7727], ["O", "2i", 0.0436, 0.2835, 0.3065], ["O", "2i", 0.0611, 0.7042, 0.0219], ["O", "2i", 0.1386, 0.8917, 0.5251], ["O", "2i", 0.1979, 0.4545, 0.7957], ["O", "2i", 0.2933, 0.024, 0.0496], ["O", "2i", 0.2912, 0.657, 0.3018], ["O", "2i", 0.3191, 0.2438, 0.5582], ["O", "2i", 0.3459, 0.412, 0.1147], ["O", "2i", 0.3748, 0.0314, 0.344], ["O", "2i", 0.3955, 0.6025, 0.6195], ["O", "2i", 0.4731, 0.2225, 0.8601]], "relaxed_in": "r²SCAN", "starting_structure": "a measured one from the Crystallography Open Database", "slab": {"atoms": 108, "thickness_A": 20.6, "surface_cell": {"a": 6.28, "b": 11.03, "gamma": 74.8}}}, "values": {"surface_energy_J_per_m2": 0.2, "ionisation_energy_eV": 7.56, "electron_affinity_eV": 6.4, "ionisation_energy_hse06_eV": 8.75, "electron_affinity_hse06_eV": 5.35, "gap_at_face_eV": 1.16, "tensile_surface_stress_averaged_over_directions_N_per_m": 0.5, "outer_atoms_move_out_from_slab_middle_A": {"O": 0.03}, "moment_within_spheres_of_topmost_atoms_μB": {"Cu": 0.62}, "their_moment_within_spheres_in_the_crystal_μB": {"Cu": 0.64}}, "ground_state": {"method": "r²SCAN", "program": "dft", "energy_above_hull_meV_per_atom": 16, "magnetic_order": "antiferromagnetic", "kind_of_order_is_decided_in_this_method": false}, "notes_on_the_results": {"notes": ["Another cut of this face gives 0.24 J/m².", "The remaining notes are on the crystal's structure and ground state.", "The crystal lies 16 meV per atom above another structure of this formula, a measured one (COD 1535336) in space group P-1 too but with its atoms arranged differently.", "The magnetic order is undecided, since the lowest states are too close to rank with confidence.", "The gap depends on the order: in r²SCAN and on the same k-points, another state, with a net moment of 0.3 μB per formula unit, has a gap that is 0.06 eV narrower.", "Without a U, the gap in r²SCAN of a compound with moments on an open d shell can be several times too narrow."]}, "run_times": {"this_property": ["The learned potential PET-OMat, first guess at the structure, which DFT may not use (36 atoms): 16 s on 4 vCPUs (AMD EPYC).", "The learned potential PET-OMat, screening and relaxations of candidate slabs, 4 runs: from 2.1 min (at most 96 atoms, 1 face) to 18 min (at most 200 atoms, 9 faces) on 16 vCPUs (AMD EPYC), summing to 30 min.", "r²SCAN relaxation in a fixed cell, 10 runs (spin-polarised, cell with vacuum): from 79 s (72 atoms, 6 k-points, 5 steps) to 10 min (108 atoms, 12 k-points, 9 steps) on 16 vCPUs (AMD EPYC), summing to 40 min.", "r²SCAN single point, 18 runs (spin-polarised): from 38 s (36 atoms, 32 k-points) to 6.6 min (108 atoms, 15 k-points, cell with vacuum) on 16 vCPUs, summing to 42 min.", "r²SCAN single point with band energies, 6 runs (spin-polarised): from 30 s (36 atoms, 20 k-points, bands at 1 k-point) to 9.1 min (108 atoms, 20 k-points, bands at 20 k-points, cell with vacuum) on 16 vCPUs (AMD EPYC), summing to 36 min.", "HSE06 single point with band energies (36 atoms, 20 k-points, bands at 7 k-points, spin-polarised): 2.6 min on 32 vCPUs (AMD EPYC).", "HSE06 single point, 3 runs (72 atoms, spin-polarised, cell with vacuum): from 64 min (4 k-points) to 96 min (6 k-points) on 32 vCPUs (AMD EPYC), summing to 3.9 h.", "HSE06 single point, unfinished, 2 runs (72 atoms, spin-polarised, cell with vacuum): 5.0 h (4 k-points) and 5.0 h (6 k-points) on 16 vCPUs (AMD EPYC).", "HSE06 single point, with its SCF unconverged (72 atoms, 6 k-points, spin-polarised, cell with vacuum): 12 min on 32 vCPUs (AMD EPYC).", "Together these used 331 vCPU-hours.", "These runs were for 5 cuts of its faces together."]}}